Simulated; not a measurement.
{"material": "amorphous Al₄₆Hf₃₂Mg₂₂ oxide", "family": "amorphous high-κ oxides", "design": {"base": "Al", "second": "Mg", "second_percent": 22, "third": "Hf", "third_percent": 32, "fourth": null, "fourth_percent": 0, "nitrogen": 0}, "nominal_atomic_percent": {"Al": 18.04, "Hf": 12.55, "Mg": 8.63, "O": 60.78}, "method": "The learned potential PET-MAD-S 1.6 cooled 6 melts of about 100 atoms (starting temperature 3800 to 4500 K) at 84 to 99 K/ps, with its pressure corrected to DFT's, to 45% of their starting temperature, and then to 300 K in a few ps. r²SCAN+rVV10 then relaxed each glass's atoms and volume at 0 K. Springs kept the hot anions from pairing. So fast a quench leaves more disorder than a real glass has, and the composition may really crystallise or unmix. VASP then calculated the cells in r²SCAN+rVV10 at one k-point, without spin. A cell counts as relaxed if no force is over 0.15 eV/Å. A learned potential proposes how the ions follow a strain or a field, and directions in which it slides are pinned. That can leave one cell's modulus a fifth too high. The moduli are Voigt's averages, an upper bound. Neighbours are counted within 1.32 times the cation's usual distance to its three nearest anions, and their means are over the cations. The mean bond length averages each kind of bond's median. The formation energy is from the elements' crystals and molecules, whose runs had their own cutoff and k-meshes, with no correction. The electrons' responses are plain r²SCAN's. The spectrum is of independent electrons on a finer mesh, with the empty bands raised by HSE06's shift. Tauc's line is fitted where α is 30,000 to 200,000 per cm, and no gap is given where it ends well below the cells' lowest transitions. The index is at 633 nm, from ε∞ in a finite field, with that spectrum's dispersion.", "check_against_measurements": {"summary": "Against measurements on dense films and bulk glasses of oxides and oxynitrides, this method's mean error, and its root-mean-square error in a change, were: density 1% low and 5% (45 cases); Young's modulus 18% low and 21% (29 cases); index 1% high and 3% (34 cases); dielectric constant κ 3% low and 37% (76 cases); Tauc gap 13% low and 23% (31 cases, and 1 with no value). Over amorphous materials of all sorts, they were 1% high and 2% for 50 bond lengths, and 1% high and 13% for 53 coordination numbers. No formation energy or thermal conductivity was compared.", "properties": {"density": {"bar": "met", "least_change_taken_as_resolved": "12%"}, "Young's modulus": {"bar": "missed, with an error in a change of 21% (23% among films), against a bar of 11% and 64% for predicting no change", "least_change_taken_as_resolved": "26%"}, "refractive index": {"bar": "missed, with an error in a change of 4.1% among films, against a bar of 3.5% and 19% for predicting no change", "least_change_taken_as_resolved": "7%"}, "dielectric constant κ": {"bar": "missed, with an error in a change of 37% (45% among films), against a bar of 15% and 90% for predicting no change", "least_change_taken_as_resolved": "57%"}, "Tauc gap": {"bar": "missed, with an error in a change of 23%, against a bar of 9% and 39% for predicting no change", "least_change_taken_as_resolved": "26%"}, "mean bond length": {"bar": "missed, with an error in a change of 2.7% among films, against a bar of 2% and 22% for predicting no change", "least_change_taken_as_resolved": "4%"}, "mean coordination number": {"bar": "missed, with an error in a change of 13% (15% among films), against a bar of 10% and 69% for predicting no change", "least_change_taken_as_resolved": "17%"}}}, "density_g_per_cm3": {"mean": 5.563, "standard_error": 0.091, "cells": 6}, "youngs_modulus_gpa": {"mean": 140.197, "standard_error": 4.693, "cells": 6}, "refractive_index": {"mean": 1.82, "standard_error": 0.017, "cells": 4}, "static_dielectric_constant": {"mean": 11.602, "standard_error": 0.682, "cells": 4}, "tauc_gap_ev": {"mean": 5.793, "standard_error": 0.118, "cells": 4}, "mean_coordination": {"mean": 5.136, "standard_error": 0.062, "cells": 6}, "mean_bond_length_angstrom": {"mean": 1.965, "standard_error": 0.005, "cells": 6}, "formation_energy_ev_per_atom": {"mean": -3.351, "standard_error": 0.005, "cells": 6}, "reuss_lower_bound_on_youngs_modulus_gpa": 129.751, "neighbours": {"Al": {"O": {"number": 4.435, "median_distance_angstrom": 1.795}}, "Hf": {"O": {"number": 6.28, "median_distance_angstrom": 2.103}}, "Mg": {"O": {"number": 4.942, "median_distance_angstrom": 2.028}}, "O": {"Al": {"number": 1.316, "median_distance_angstrom": 1.795}, "Hf": {"number": 1.294, "median_distance_angstrom": 2.103}, "Mg": {"number": 0.706, "median_distance_angstrom": 2.028}}}, "spectrum": {"note": "Near and below the gap it includes the defect states that so fast a quench leaves.", "photon_energy_ev": [4.8, 5.3, 5.8, 6.3, 6.8, 7.3, 7.8, 8.3, 8.8], "epsilon_2": [0.0, 0.007, 0.048, 0.225, 0.65, 1.513, 2.405, 3.01, 3.222]}, "notes_on_the_results": {"remarks": ["HSE06's highest filled and lowest empty levels at Γ, which may be a defect's, lie 5.32, 5.69, 5.18, 5.14 eV apart in the cells. It puts the six levels on each side of the gap 1.15 eV further apart, on average, than r²SCAN does.", "Tauc's line is fitted to the cells' mean r²SCAN spectrum of independent electrons, raised by that much, where α is 30,000 to 200,000 cm⁻¹. α first reaches 10,000 cm⁻¹ at 5.90 eV and 100,000 cm⁻¹ at 6.85 eV.", "The cells' own indices are 1.844, 1.826, 1.841, 1.771, and those cells' mean density is 5.539 g/cm³."]}, "run_times": ["melt and quench on the learned potential PET-MAD-S 1.6 (with VASP's single points, to correct its pressure), 6 runs (97 to 102 atoms): 5,331 to 6,531 s each on 4 vCPUs (AMD EPYC).", "r²SCAN+rVV10 relaxation in VASP, 6 runs (97 to 102 atoms): 296 to 648 s each on 16 vCPUs (AMD EPYC, Intel Xeon).", "r²SCAN response to a field in VASP, 4 runs (97 to 102 atoms): 639 to 1,413 s each on 16 vCPUs (AMD EPYC).", "r²SCAN+rVV10 force constants in VASP, 4 runs (97 to 102 atoms): 523 to 580 s each on 16 vCPUs (AMD EPYC, Intel Xeon).", "r²SCAN+rVV10 elastic constants in VASP, 6 runs (97 to 102 atoms): 640 to 1,144 s each on 16 vCPUs (AMD EPYC, Intel Xeon).", "HSE06 levels in VASP, 4 runs (97 to 102 atoms): 163 to 367 s each on 16 vCPUs (AMD EPYC, Intel Xeon).", "r²SCAN optical spectrum in VASP, 4 runs (97 to 102 atoms): 549 to 809 s each on 16 vCPUs (AMD EPYC)."]}